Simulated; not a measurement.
{"formula": "Bi3SbO7", "space_group": "P-1", "property": "point defect", "of": {"defect": "Cr on Sb's site", "site": ["Sb", "1a", 0, 0, 0]}, "method": {"name": "HSE06 supercell at one k-point, with the atoms held where r²SCAN left them after a search in PBEsol, and corrected for its size", "program": "VASP 6.6.1, with our DFT code for the band gap and the permittivities, and pydefect 0.10.1 for the correction", "known_error": "Twelve levels of V to Ni in five semiconductors, none an oxide or halide, lay 0.2 eV too near the valence band on average and up to 0.75."}, "notes": ["Only the nearest neighbours are listed, so longer bonds may be left out.", "In such a compound of Bi, HSE06's gap may be too wide as well as too narrow, and the levels' depths err with it.", "The remaining notes are on the crystal's structure and ground state.", "With spin–orbit coupling a gap in r²SCAN is usually too narrow, so it needn't be nearer the real one than the gap without."], "caution": "Some of these results are doubtful; see the notes after them.", "structure": {"cell": {"a": 6.643, "b": 7.032, "c": 7.62, "alpha": 73.5, "beta": 89.24, "gamma": 75.84}, "sites": [["Bi", "2i", 0.2611, 0.543, 0.3678], ["Bi", "2i", 0.2647, 0.4962, 0.8777], ["Bi", "2i", 0.4883, 0.009, 0.2557], ["Sb", "1a", 0, 0, 0], ["Sb", "1b", 0, 0, 0.5], ["O", "2i", 0.0942, 0.9279, 0.2687], ["O", "2i", 0.1118, 0.7026, 0.6189], ["O", "2i", 0.1141, 0.7017, 0.0355], ["O", "2i", 0.2738, 0.0576, 0.524], ["O", "2i", 0.2741, 0.0499, 0.9424], ["O", "2i", 0.4703, 0.3775, 0.1839], ["O", "2i", 0.4722, 0.3381, 0.6371]], "relaxed_in": "r²SCAN", "starting_structure": "a measured one from the Crystallography Open Database"}, "values": {"host_band_gap_eV": 3.53, "stable_charges": [1, 0, -1, -2], "transition_levels": [{"charges": "+1/0", "above_valence_band_eV": 0.25, "below_conduction_band_eV": 3.28}, {"charges": "0/-1", "above_valence_band_eV": 0.88, "below_conduction_band_eV": 2.65}, {"charges": "-1/-2", "above_valence_band_eV": 1.31, "below_conduction_band_eV": 2.22}]}, "ground_state": {"method": "r²SCAN", "program": "our DFT code", "energy_above_hull_meV_per_atom": 0, "magnetic_order": "none"}, "notes_on_the_results": {"notes": ["Charges from +1 to −3 were calculated, in a supercell of 66 atoms whose images lie 10.0 Å apart. There, at one mean-value k-point, away from Γ, VASP relaxed 29 defect structures with PBEsol, and then, with r²SCAN, the best at each charge that the defect held. A relaxation stops, often at its first step in the second functional, once it is predicted to gain under 4 meV more in the first or 8 meV in the second, and that gain is counted. One that runs out of steps may have up to 50 meV left. The size correction (after Kumagai and Oba) uses a static permittivity of 18 to 54 by axis. Of two sites it is on the one that is lowest at a charge of +1, by 0.09 eV in PBEsol. Its other charges were started only there, and on another site its levels may differ.", "VASP then ran HSE06 on five of the defect's structures and on the perfect cell, with the atoms held. Those are the states that were stable in r²SCAN or might become so, with any other spin that lay lowest in PBEsol but that neither of the two could hold, and the hybrid hasn't tested any other charge. The valence-band top is the perfect cell's highest level, moved by r²SCAN's step from its k-point to the true top, and the gap of 3.5 eV is HSE06's by our DFT code. These values leave out spin–orbit coupling, which narrows the ground state's gap by 0.25 eV.", "As the Fermi level rises through the gap, the defect's charge goes from +1 to 0, then −1, then −2. (+1/0) lies 0.25 eV above the valence-band top and 3.28 eV below the conduction-band bottom. (0/−1) lies 0.88 eV above the valence-band top and 2.65 eV below the conduction-band bottom. (−1/−2) lies 1.31 eV above the valence-band top and 2.22 eV below the conduction-band bottom.", "Counting from the valence-band top, the study from r²SCAN's energies, in the same gap, has (+1/0) at 0.82 eV; (0/−1) at 1.38 eV; (−1/−2) at 1.71 eV.", "At a charge of +1, it has 6 O at 1.70 to 2.16 Å, where Sb had 6 O at 1.96 to 2.03 Å. At a charge of 0, with one unpaired electron and 74% of the atoms' spin on one Cr, it has 6 O at 1.76 to 1.99 Å, where Sb had 6 O at 1.96 to 2.03 Å. At a charge of −1, with two unpaired electrons and 90% of the atoms' spin on one Cr, it has 6 O at 1.87 to 2.01 Å, where Sb had 6 O at 1.96 to 2.03 Å. At a charge of −2, with three unpaired electrons and 96% of the atoms' spin on one Cr, it has 6 O at 1.99 to 2.03 Å, where Sb had 6 O at 1.96 to 2.03 Å.", "In HSE06 some of the charge is in a band at a charge of −3, so that state is left out.", "At a charge of +1, HSE06 leaves a force of 0.9 eV/Å, net of any in the perfect cell, on an atom, so that state might gain up to some tenths of an eV by relaxing.", "At a charge of −3 at least one starting structure didn't settle, or rearranged the whole cell, and is left out. Where Cr has a partly filled d or f shell, its levels are less sure, since its structures and spins come from semilocal functionals, and a hybrid too can misplace such a shell.", "The remaining notes are on the crystal's structure and ground state.", "Without spin–orbit coupling, a wide gap in r²SCAN of an oxide of Bi is typically within about 10% of the measured edge of absorption."]}, "run_times": {"this_property": ["Our DFT code, r²SCAN single point (22 atoms, 36 k-points): 13 s on 4 vCPUs (Intel Xeon 6975P-C).", "Our DFT code, HSE06 single point with band energies (22 atoms, 36 k-points, bands at 3 k-points): 4.4 min on 16 vCPUs (AMD EPYC).", "Our DFT code, r²SCAN single point with band energies (22 atoms, 60 k-points, bands at 4 k-points): 10 s on 16 vCPUs (AMD EPYC).", "Our DFT code, r²SCAN DFPT Γ-point phonons, permittivity and Born charges with their ground state (22 atoms, 48 k-points, further k-points of its own for the field's response): 2.1 min on 16 vCPUs (AMD EPYC).", "pydefect, finite-size charge corrections, 32 runs: 2 to 4 s each on 4 vCPUs (AMD EPYC), summing to 76 s.", "Its runs, timed or not, include those on the perfect crystal, and the semilocal search for the defect's structures."]}}